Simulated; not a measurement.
{"formula": "PrFeGe3", "space_group": "I4mm", "property": "shifts of the vibrations at Γ with pressure", "method": {"name": "harmonic modes at Γ, from force constants by displacements in r²SCAN, in cells with 2% less and more volume, with the shape and atoms relaxed, in the same magnetic order", "program": "Our DFT code, with our own scripts for the modes and their slopes", "known_error": "In our only test on a metal, Sb, the slope was nearly twice the measured one, while in 14 insulators without moments, half of 62 measured slopes, all under 10 cm⁻¹ per GPa, were met within 0.4."}, "notes": ["A Grüneisen parameter is −d ln ν/d ln V, and a slope is that times the frequency over the bulk modulus, both at zero pressure and 0 K.", "In our tests, two codes' Grüneisen parameters differed by up to 0.15 for lines above 170 cm⁻¹, and mostly by up to 0.4 for those from 90 to 150, and none under 90 was compared. For a line near 90 cm⁻¹ that pressure softens fast, they were −5.9 and −4.4.", "In our tests on 20 non-magnetic metals in r²SCAN, 1.5 times the k-points along each axis changed the highest line's Grüneisen parameter by 3% or less in 18, and by 10 and 14% in the other two.", "The k-points can move a metal's low modes far: in our tests a denser mesh raised one by half in one metal, and made a large imaginary one real in another.", "Our tests of these vibrations against measurement had no crystal with a partly filled 4f shell in the core.", "The remaining notes are on the crystal's structure and ground state.", "Pr is calculated as trivalent, with its 4f electrons held in the core, so their moment and levels are left out. Its PAW file is pslibrary's, regenerated with an added f projector that was set by agreement with VASP.", "r²SCAN puts the magnetic metals Cr, Fe and Co too low in energy beside many of their compounds, so one that has been made can seem unstable, most of all where that element is among its competing phases.", "r²SCAN can give a metal moments that are too large, or that the real one lacks, and can choose the wrong order."], "caution": "Some of these results are doubtful; see the notes after them.", "structure": {"cell": {"a": 4.368, "c": 9.894}, "sites": [["Pr", "2a", 0, 0, 0], ["Fe", "2a", 0, 0, 0.3301], ["Ge", "2a", 0, 0, 0.5616], ["Ge", "4b", 0, 0.5, 0.2413]], "relaxed_in": "r²SCAN", "starting_structure": "a calculated one from the Materials Project"}, "values": {"highest_mode_slope_cm-1_per_GPa": 5.1, "highest_mode_gruneisen_parameter": 1.46, "least_gruneisen_parameter_of_modes_from_50_cm-1": 0.9, "modes": [{"frequency_cm-1": 93, "symmetry": "E", "allowed_in": "Raman and infrared", "gruneisen_parameter": 2.9, "slope_cm-1_per_GPa": 3.1, "kinetic_energy_and_motion": "Ge 65%, Pr 33%"}, {"frequency_cm-1": 121, "symmetry": "A1", "allowed_in": "Raman and infrared", "gruneisen_parameter": 1.7, "slope_cm-1_per_GPa": 2.4, "kinetic_energy_and_motion": "Pr 57%, Ge 30%"}, {"frequency_cm-1": 133, "symmetry": "E", "allowed_in": "Raman and infrared", "gruneisen_parameter": 0.9, "slope_cm-1_per_GPa": 1.4, "kinetic_energy_and_motion": "Ge 59%, Fe 28%"}, {"frequency_cm-1": 136, "symmetry": "B1", "allowed_in": "Raman", "gruneisen_parameter": 1.9, "slope_cm-1_per_GPa": 3.0, "kinetic_energy_and_motion": "Ge 100%"}, {"frequency_cm-1": 155, "symmetry": "E", "allowed_in": "Raman and infrared", "gruneisen_parameter": 1.5, "slope_cm-1_per_GPa": 2.7, "kinetic_energy_and_motion": "Ge 79%, Pr 21%"}, {"frequency_cm-1": 183, "symmetry": "A1", "allowed_in": "Raman and infrared", "gruneisen_parameter": 1.64, "slope_cm-1_per_GPa": 3.5, "kinetic_energy_and_motion": "Ge 90%"}, {"frequency_cm-1": 296, "symmetry": "E", "allowed_in": "Raman and infrared", "gruneisen_parameter": 1.61, "slope_cm-1_per_GPa": 5.6, "kinetic_energy_and_motion": "Fe 56%, Ge 44%; stretches Fe–Ge"}, {"frequency_cm-1": 296, "symmetry": "A1", "allowed_in": "Raman and infrared", "gruneisen_parameter": 1.46, "slope_cm-1_per_GPa": 5.1, "kinetic_energy_and_motion": "Fe 73%, Ge 27%; stretches Fe–Ge"}], "bulk_modulus_GPa": 85, "percent_change_of_axes_for_1_percent_of_volume": {"a": 0.35, "c": 0.29}}, "ground_state": {"method": "r²SCAN", "program": "our DFT code", "energy_above_hull_meV_per_atom": 56, "magnetic_order_without_4f_moments": "ferromagnetic"}, "notes_on_the_results": {"notes": ["If it's really a metal, free electrons largely hide the infrared lines.", "A separate calculation of its harmonic spectrum, by frozen waves, found no imaginary mode at its own wavevectors.", "The remaining notes are on the crystal's structure and ground state.", "Learned potentials relaxed some other structures of this formula and put them higher, and DFT didn't calculate them, so one may still be lower."]}, "run_times": {"this_property": ["Our DFT code, r²SCAN relaxation in a fixed cell, 7 runs (5 atoms, 972 k-points, spin-polarised): from 19 s (3 steps) to 47 s (4 steps) on 16 vCPUs (AMD EPYC), summing to 3.2 min.", "Our DFT code, r²SCAN finite-difference Γ-point phonons with their ground state, 3 runs (5 atoms, 972 k-points, spin-polarised): 5.3 to 6.1 min each on 16 vCPUs (Intel Xeon), summing to 17 min.", "Together these used 5.5 vCPU-hours."]}}